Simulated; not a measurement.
{"material": "amorphous SiO₂/largely crystalline HfO₂ with an oxide layer of 50% W and 50% Zr", "family": "dipole layers between amorphous silica and largely crystalline hafnia", "design": {"dopant": "W", "codopant": "Zr", "share": 50}, "added_cations_1e14_per_cm2": {"W": 3.63, "Zr": 3.63}, "method": "Learned potentials made this structure. NEP89 quenched the two films, and PET-MAD relaxed them, and then, with every mass set to 25 u, melted the middle of the stack at 5000 K, held it at 3200 K for 4.5 ps, cooled it to 1400 K in 9 ps and then to 100 K, and relaxed it. r²SCAN at 500 eV (PAW, Γ point, dipole correction) then relaxed it for up to 12 steps, towards 0.12 eV/Å. Atoms tagged 0 stayed where the potentials put them, and those tagged 2 moved as one body. The undoped stacks' and crystalline oxides' values were calculated beforehand in the DFT code, with the same PAW files. A threshold shift is the vacuum step of a blank, which is the same stack with a layer of HfO₂, less this stack's.", "check_against_measurements": "This method missed its check: for six elements, differences between mean shifts were 0.32 V off, where 0.25 was allowed and predicting no change gives 0.44. That supports a large change's direction, and not its size. The other quantities are unchecked. No measured shift was compared for W. No measured shift was compared for Zr.", "limits": "There is no silicon channel, gate metal or fixed charge, and the layer was put at the interface by hand. The potentials have no explicit long-range electrostatics. PET-MAD's energies favour large dipoles more than r²SCAN's do, so it probably exaggerates differences between layers. The slab's free faces can set its gap. The melt's height is fixed by an assumed volume for each oxide, which the added thickness mostly repeats.", "note": "This is one small glass. Its step scatters from glass to glass by 0.6 to 1.2 V, depending on the layer, so only the mean of many is a prediction. A state's shares are as the DFT code divides it among the atoms, and another division would give other shares.", "zero_of_the_shifts": "The blank only adds HfO₂ to HfO₂, which should shift nothing, yet its vacuum step lies 0.26 ± 0.05 V from that of the stack with no layer, for an unknown cause. So the zero of these shifts is unsure by about that much, and those from the blank were mostly more negative than the measured ones. This layer's mean shift is negative from the blank and positive from the stack with no layer, so the calculation doesn't show which way it moves a threshold.", "threshold_shift_of_all_cells_V": {"mean": -0.053, "standard_error": 0.065, "cells": 128, "mean_from_the_stack_with_no_layer": 0.211}, "r2SCAN": {"vacuum_step_hafnia_less_silica_eV": -1.222, "slab_gap_eV": 2.985, "highest_filled_state_shares": {"O": 0.95, "Si": 0.01, "Hf": 0.01, "W": 0.0, "Zr": 0.02}, "lowest_empty_state_shares": {"O": 0.38, "Si": 0.0, "Hf": 0.04, "W": 0.52, "Zr": 0.07}, "threshold_shift_V": -0.363, "largest_force_left_eV_per_angstrom": 0.111, "dopants": {"W": {"effective_coordination_number": 4.59, "oxygen_bond_angstrom": 1.837, "share_of_its_oxygens_on_Si": 0.21, "share_of_its_oxygens_on_Hf": 0.26}, "Zr": {"effective_coordination_number": 5.23, "oxygen_bond_angstrom": 2.08, "share_of_its_oxygens_on_Si": 0.1, "share_of_its_oxygens_on_Hf": 0.43}}, "Si_O_Si_bridges": 44, "oxygens_on_one_Si": 8, "O_O_bonds": 0}, "structure_from_the_learned_potentials": {"cell_angstrom": [10.5, 10.5, 30.0], "elements": "O O Si O O O O Si O O O Si O O O Si O Si Si O O O O O O O Si O Si Si O O O Si O O Si O Si O Si O O O O Si O O Si O Si O O O O Si O O Si O O Si Si O O Si Si O Si Si O O O Hf O Hf O Hf Hf Hf Hf Hf O O O O O Hf O O O O O O O Hf O Hf O Hf O Hf O O Hf O Hf O Hf O O O Hf O O O O Hf O O O O O Hf O Hf Hf O O O Hf O Hf O O O O Hf O Hf O O O O O W Zr O O O O O W W O O O O O O O Zr O O O O O Zr O Zr W O", "tags": "0111011001111001111101001101100101010000011001100000110001111011000011011112221212222212111212112221222111221211112221221212112112111111222221211111111111111111111111111111", "positions_angstrom": [[8.967, 6.445, 8.29], [7.131, 9.075, 14.521], [2.089, 2.81, 11.712], [4.988, 6.694, 9.914], [9.405, 0.626, 8.176], [7.369, 5.376, 11.974], [9.384, 4.868, 10.461], [9.169, 3.607, 6.421], [5.308, 5.463, 5.463], [4.131, 4.096, 14.588], [7.378, 0.775, 13.179], [7.373, 7.001, 11.8], [3.351, 7.773, 11.678], [7.286, 8.563, 8.054], [1.901, 3.538, 7.703], [0.634, 0.279, 12.054], [8.163, 0.358, 10.587], [2.022, 4.337, 9.086], [9.429, 10.457, 9.646], [2.733, 9.504, 9.762], [4.008, 9.13, 7.543], [3.609, 4.7, 9.246], [6.119, 5.39, 7.895], [0.86, 5.498, 8.964], [4.487, 10.198, 11.498], [8.308, 2.786, 11.66], [3.455, 10.267, 8.538], [7.273, 5.277, 15.304], [3.129, 9.32, 11.322], [6.698, 5.622, 6.343], [3.082, 10.198, 5.381], [0.236, 0.358, 10.488], [2.336, 0.606, 7.715], [7.485, 1.372, 11.691], [7.866, 4.524, 5.996], [1.022, 1.807, 12.421], [9.377, 0.523, 6.55], [7.292, 7.122, 5.988], [1.704, 3.716, 6.101], [3.676, 7.601, 5.248], [1.979, 0.696, 6.12], [1.933, 9.851, 12.248], [5.9, 7.485, 12.22], [3.804, 6.419, 7.427], [4.608, 0.813, 9.061], [3.389, 4.919, 13.445], [6.047, 1.795, 11.072], [8.884, 2.026, 6.097], [8.414, 7.812, 8.965], [9.402, 3.874, 8.007], [4.685, 5.792, 8.618], [0.396, 0.261, 5.972], [1.529, 3.427, 10.326], [2.238, 4.003, 12.786], [2.661, 4.949, 5.538], [9.754, 5.168, 8.911], [0.123, 4.007, 5.739], [9.38, 4.55, 13.218], [4.32, 2.764, 15.496], [4.324, 5.388, 12.202], [7.652, 7.342, 10.279], [7.172, 8.71, 6.42], [8.6, 4.348, 11.752], [3.458, 2.062, 11.269], [8.358, 9.813, 6.051], [4.127, 9.036, 5.926], [3.829, 6.07, 5.844], [2.122, 2.226, 5.544], [4.62, 6.805, 11.496], [4.653, 1.122, 10.705], [5.762, 9.239, 5.754], [9.557, 8.857, 9.374], [9.114, 9.486, 19.092], [3.266, 10.362, 15.939], [2.154, 1.888, 19.03], [3.918, 9.393, 23.218], [0.417, 5.512, 24.698], [2.166, 1.556, 24.321], [3.846, 8.421, 19.346], [7.414, 4.149, 23.228], [5.643, 5.742, 20.612], [2.167, 6.808, 24.326], [9.157, 5.559, 22.746], [7.419, 7.956, 24.752], [9.154, 0.308, 22.735], [0.416, 7.954, 24.748], [3.959, 9.698, 21.052], [0.416, 4.146, 23.223], [7.425, 9.677, 21.048], [7.281, 3.966, 17.575], [7.699, 1.654, 20.394], [5.669, 8.278, 22.937], [2.197, 7.152, 19.152], [2.165, 5.558, 22.742], [0.418, 6.855, 21.02], [0.526, 8.224, 19.542], [7.414, 2.704, 24.75], [7.416, 9.395, 23.218], [9.163, 3.032, 22.934], [9.124, 5.521, 20.61], [9.165, 8.278, 22.934], [0.415, 9.394, 23.219], [7.411, 0.262, 24.692], [0.412, 4.354, 21.091], [7.266, 8.452, 19.217], [0.382, 9.592, 21.099], [9.162, 1.558, 24.32], [5.664, 3.032, 22.936], [2.279, 0.573, 20.624], [5.668, 5.56, 22.744], [4.031, 1.705, 20.613], [7.334, 4.519, 21.116], [0.539, 3.034, 19.522], [9.602, 7.762, 15.014], [3.918, 0.259, 24.691], [2.168, 3.029, 22.931], [0.416, 2.702, 24.743], [9.28, 0.39, 20.628], [5.663, 0.309, 22.732], [3.917, 7.953, 24.748], [0.45, 1.637, 20.962], [2.166, 8.279, 22.934], [9.109, 3.822, 19.283], [5.668, 6.808, 24.331], [2.108, 4.386, 19.141], [3.858, 3.194, 19.074], [5.664, 1.554, 24.321], [0.148, 8.589, 17.424], [3.958, 4.4, 21.038], [0.408, 0.261, 24.691], [5.755, 0.63, 20.586], [1.394, 0.411, 16.61], [2.212, 5.768, 20.647], [5.668, 9.75, 19.118], [2.839, 6.249, 14.194], [3.47, 8.524, 17.189], [7.413, 5.512, 24.708], [9.165, 6.809, 24.33], [3.913, 2.701, 24.75], [3.916, 4.145, 23.225], [2.163, 0.306, 22.738], [9.821, 6.506, 18.866], [3.916, 5.511, 24.7], [3.994, 6.974, 20.834], [1.506, 6.605, 16.471], [2.995, 7.252, 15.808], [6.895, 0.757, 15.262], [9.047, 10.362, 15.487], [5.577, 7.237, 18.797], [5.269, 10.423, 16.027], [2.117, 9.645, 19.245], [9.927, 4.873, 16.11], [7.69, 2.528, 18.582], [8.714, 4.312, 14.926], [5.24, 4.812, 18.84], [5.885, 2.433, 15.258], [7.745, 7.224, 17.418], [2.82, 8.782, 14.788], [9.972, 10.108, 12.972], [9.733, 1.521, 18.688], [7.711, 1.242, 17.316], [9.811, 6.849, 16.915], [8.505, 2.611, 15.137], [4.544, 6.326, 16.253], [3.998, 3.04, 17.069], [8.503, 7.787, 12.648], [3.376, 1.566, 14.948], [6.169, 5.82, 17.288], [5.897, 2.227, 19.033], [10.124, 0.043, 17.181], [8.814, 9.027, 14.044], [7.522, 6.928, 20.458]]}, "structure_after_r2SCAN": {"cell_angstrom": [10.5, 10.5, 30.0], "elements": "O O Si O O O O Si O O O Si O O O Si O Si Si O O O O O O O Si O Si Si O O O Si O O Si O Si O Si O O O O Si O O Si O Si O O O O Si O O Si O O Si Si O O Si Si O Si Si O O O Hf O Hf O Hf Hf Hf Hf Hf O O O O O Hf O O O O O O O Hf O Hf O Hf O Hf O O Hf O Hf O Hf O O O Hf O O O O Hf O O O O O Hf O Hf Hf O O O Hf O Hf O O O O Hf O Hf O O O O O W Zr O O O O O W W O O O O O O O Zr O O O O O Zr O Zr W O", "tags": "0111011001111001111101001101100101010000011001100000110001111011000011011112221212222212111212112221222111221211112221221212112112111111222221211111111111111111111111111111", "positions_angstrom": [[8.967, 6.445, 8.29], [7.55, 9.043, 14.691], [2.22, 2.835, 11.737], [5.023, 6.765, 9.85], [9.405, 0.626, 8.176], [7.513, 5.383, 12.098], [9.377, 4.849, 10.43], [9.169, 3.607, 6.421], [5.308, 5.463, 5.463], [4.653, 4.035, 14.374], [7.528, 0.741, 13.187], [7.473, 6.993, 11.836], [3.438, 7.752, 11.685], [7.286, 8.563, 8.054], [1.901, 3.538, 7.703], [0.758, 0.299, 11.988], [8.266, 0.39, 10.601], [2.031, 4.348, 9.088], [9.496, 10.46, 9.639], [2.777, 9.481, 9.77], [4.008, 9.13, 7.543], [3.618, 4.712, 9.244], [6.119, 5.39, 7.895], [0.86, 5.498, 8.964], [4.574, 10.171, 11.473], [8.353, 2.803, 11.746], [3.455, 10.267, 8.538], [7.881, 5.248, 15.226], [3.216, 9.296, 11.319], [6.698, 5.622, 6.343], [3.082, 10.198, 5.381], [0.346, 0.367, 10.424], [2.336, 0.606, 7.715], [7.573, 1.368, 11.714], [7.866, 4.524, 5.996], [1.137, 1.817, 12.404], [9.377, 0.523, 6.55], [7.292, 7.122, 5.988], [1.704, 3.716, 6.101], [3.676, 7.601, 5.248], [1.979, 0.696, 6.12], [2.035, 9.856, 12.244], [5.984, 7.467, 12.223], [3.804, 6.419, 7.427], [4.608, 0.813, 9.061], [3.745, 4.855, 13.364], [6.13, 1.752, 11.082], [8.884, 2.026, 6.097], [8.414, 7.812, 8.965], [9.402, 3.874, 8.007], [4.685, 5.792, 8.618], [0.396, 0.261, 5.972], [1.606, 3.487, 10.388], [2.484, 3.964, 12.866], [2.661, 4.949, 5.538], [9.754, 5.168, 8.911], [0.123, 4.007, 5.739], [9.737, 4.563, 13.066], [4.946, 2.795, 15.377], [4.486, 5.32, 11.998], [7.693, 7.317, 10.298], [7.172, 8.71, 6.42], [8.71, 4.349, 11.776], [3.551, 2.06, 11.251], [8.358, 9.813, 6.051], [4.127, 9.036, 5.926], [3.829, 6.07, 5.844], [2.122, 2.226, 5.544], [4.718, 6.811, 11.443], [4.729, 1.102, 10.696], [5.762, 9.239, 5.754], [9.564, 8.855, 9.377], [9.939, 9.525, 18.934], [3.892, 10.392, 15.931], [3.022, 1.89, 18.908], [4.807, 9.39, 23.08], [1.305, 5.508, 24.56], [3.054, 1.553, 24.183], [4.718, 8.423, 19.231], [8.302, 4.146, 23.09], [6.51, 5.744, 20.483], [3.055, 6.805, 24.188], [10.045, 5.556, 22.608], [8.307, 7.953, 24.614], [10.043, 0.305, 22.597], [1.305, 7.951, 24.61], [4.826, 9.697, 20.92], [1.304, 4.142, 23.085], [8.314, 9.68, 20.922], [8.145, 4.029, 17.494], [8.556, 1.676, 20.3], [6.558, 8.275, 22.799], [3.067, 7.168, 19.044], [3.054, 5.555, 22.604], [1.272, 6.879, 20.86], [1.394, 8.237, 19.36], [8.302, 2.7, 24.612], [8.304, 9.392, 23.08], [10.051, 3.029, 22.796], [10.001, 5.548, 20.473], [10.054, 8.275, 22.796], [1.303, 9.39, 23.081], [8.299, 0.258, 24.554], [1.293, 4.371, 20.959], [8.126, 8.444, 19.094], [1.242, 9.594, 20.932], [10.05, 1.555, 24.182], [6.553, 3.029, 22.798], [3.147, 0.57, 20.487], [6.556, 5.557, 22.606], [4.9, 1.691, 20.482], [8.206, 4.512, 20.955], [1.416, 3.031, 19.405], [10.111, 7.673, 14.868], [4.806, 0.256, 24.553], [3.056, 3.026, 22.793], [1.305, 2.699, 24.605], [10.144, 0.398, 20.503], [6.552, 0.306, 22.594], [4.805, 7.95, 24.61], [1.322, 1.648, 20.846], [3.055, 8.276, 22.796], [9.998, 3.851, 19.168], [6.556, 6.804, 24.193], [2.973, 4.399, 19.031], [4.706, 3.202, 18.956], [6.552, 1.551, 24.183], [0.896, 8.624, 17.233], [4.839, 4.398, 20.908], [1.296, 0.258, 24.553], [6.627, 0.647, 20.464], [2.019, 0.476, 16.506], [3.078, 5.779, 20.521], [6.554, 9.768, 19.005], [3.389, 6.227, 14.154], [4.254, 8.518, 17.092], [8.301, 5.509, 24.57], [10.053, 6.806, 24.192], [4.801, 2.698, 24.612], [4.805, 4.142, 23.087], [3.052, 0.303, 22.6], [10.649, 6.536, 18.723], [4.804, 5.508, 24.562], [4.867, 6.976, 20.72], [2.289, 6.599, 16.478], [3.74, 7.257, 15.719], [7.453, 0.828, 15.28], [9.588, 10.289, 15.401], [6.423, 7.259, 18.686], [5.875, 10.621, 16.197], [2.987, 9.664, 19.088], [10.64, 4.902, 15.871], [8.551, 2.594, 18.513], [9.321, 4.289, 14.836], [6.053, 4.846, 18.697], [6.536, 2.552, 15.185], [8.553, 7.22, 17.314], [3.543, 8.807, 14.729], [10.076, 10.106, 12.852], [10.562, 1.542, 18.602], [8.553, 1.309, 17.238], [10.612, 6.859, 16.762], [9.16, 2.574, 15.024], [5.296, 6.337, 16.098], [4.685, 3.121, 16.946], [8.634, 7.767, 12.649], [4.04, 1.546, 14.872], [6.946, 5.847, 17.153], [6.756, 2.296, 18.932], [10.741, 0.074, 17.04], [9.165, 8.935, 14.031], [8.382, 6.935, 20.349]]}, "run_times": ["melt and quench of 2 cells with the learned potential PET-MAD, 64 runs (172 atoms): 2,809 to 6,011 s each on 4 vCPUs (AMD EPYC, Intel Xeon).", "r²SCAN relaxation, 128 runs (172 atoms): 131 to 934 s each on 16 vCPUs (AMD EPYC, Intel Xeon).", "HSE06 single point, 4 runs (172 atoms): 763 to 1,164 s each on 16 vCPUs (Intel Xeon)."]}